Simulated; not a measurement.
{"formula": "La6As2Te3S", "space_group": "C2/m", "property": "electric field gradients and quadrupole couplings", "method": {"name": "r²SCAN+rVV10", "program": "dft", "known_error": "In our tests on 74 crystals, 83 quadrupole couplings of various elements lay typically 10% from the measured ones, and within 25% four times in five, though small ones can be far off."}, "notes": ["The gradients are for atoms at rest. Vzz is the tensor's principal value of largest size. A coupling is the size of eQVzz/h, for the isotope's tabulated quadrupole moment Q (Stone, IAEA, INDC(NDS)-0833, 2021). A site's number counts its element's sites in the structure's order.", "Spin–orbit coupling is left out, which can move the gradients at and beside Te. In our tests it moved some heavy elements' by next to nothing, and Bi's in Bi₂Se₃ by over half."], "caution": "Some of these results are doubtful; see the notes after them.", "structure": {"cell": {"a": 19.459, "b": 4.392, "c": 8.95, "beta": 105.01}, "sites": [["La", "4i", 0.1573, 0, 0.5957], ["La", "4i", 0.1723, 0, 0.068], ["La", "4i", 0.4947, 0, 0.2724], ["As", "4i", 0.3339, 0, 0.1678], ["Te", "2a", 0, 0, 0], ["Te", "4i", 0.3319, 0, 0.6659], ["S", "2c", 0, 0, 0.5]], "relaxed_in": "r²SCAN+rVV10", "starting_structure": "a calculated one from the Alexandria database"}, "values": {"sites": {"La1": {"Vzz_1e21_V_per_m2": 3.85, "asymmetry": 0.32, "isotope": "139La", "quadrupole_coupling_size_MHz": 19.2, "highest_NQR_line_MHz": 4.07}, "La2": {"Vzz_1e21_V_per_m2": 0.43, "asymmetry": 0.01, "isotope": "139La", "quadrupole_coupling_size_MHz": 2.15, "highest_NQR_line_MHz": 0.461}, "La3": {"Vzz_1e21_V_per_m2": -4.19, "asymmetry": 0.03, "isotope": "139La", "quadrupole_coupling_size_MHz": 20.9, "highest_NQR_line_MHz": 4.47}, "As": {"Vzz_1e21_V_per_m2": 0.92, "asymmetry": 0.5, "Vzz_axis": "at 43° to its shortest bond (to La)", "isotope": "75As", "quadrupole_coupling_size_MHz": 6.9, "highest_NQR_line_MHz": 3.59}, "Te1": {"Vzz_1e21_V_per_m2": 3.5, "asymmetry": 0.82}, "Te2": {"Vzz_1e21_V_per_m2": 1.9, "asymmetry": 0.27}, "S": {"Vzz_1e21_V_per_m2": -0.59, "asymmetry": 0.2, "isotope": "33S", "quadrupole_coupling_size_MHz": 0.983, "highest_NQR_line_MHz": 0.495}}}, "ground_state": {"method": "r²SCAN+rVV10", "program": "dft", "energy_above_hull_meV_per_atom": 6, "magnetic_order": "none"}, "notes_on_the_results": {"notes": ["By Löwdin's projections, As's p orbital along the axis of Vzz holds 1.32 electrons, and the two across it 1.30 each on average. These counts move charge from anions to cations, so they compare only between sites with like neighbours, and to about 0.03 electron. In our tests an imbalance of under 0.2 electron followed the gradient poorly.", "At La1, La2, La3, Te1, Te2 and S, a coarser mesh of k-points may change the gradient by up to a quarter, or by 0.04 × 10²¹ V/m² where it is small.", "Where the asymmetry is near 1, Vzz's sign and axis say little."]}, "run_times": {"this_property": ["r²SCAN+rVV10 single point with electric field gradients, 2 runs (12 atoms): 23 s (288 k-points) and 37 s (525 k-points) on 16 vCPUs (AMD EPYC).", "r²SCAN+rVV10 single point (12 atoms, 288 k-points): 30 s on 16 vCPUs (AMD EPYC).", "Together these used 24 vCPU-minutes."]}}